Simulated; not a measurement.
{"formula": "ScNiZn2", "space_group": "Cmcm", "property": "orbital make-up of the electronic states", "method": {"name": "r²SCAN, with Löwdin's projections of the states", "program": "our DFT code", "known_error": "In our tests on 61 crystals, our DFT code and VASP agreed within 0.05 eV on a centre and 1 point on a share nine times in ten, but another choice of orbitals often changes a share by 10 to 60% of itself, and typically moves a centre by 0.1 eV, or by 0.3 for an early metal's d and 0.7 for a metal's p."}, "notes": ["Our DFT code projects the states on free atoms' orbitals, made orthogonal by Löwdin's method, and our own script averages over energy, so counts and shares are approximate.", "A shell's centre is the mean energy of the middle 80% of its filled states, over all its element's atoms, and its marks are the means around their 10% and 90% points. Its count includes its share of the bonds, so a formally empty shell has one too.", "In our tests against measurement (in arXiv:1505.05245 and arXiv:2007.11150), r²SCAN put the d states of Zn and Cd 1.6 to 3.2 eV too high.", "Energies are from the Fermi level, and states are counted down to −12 eV, or −17 for Sc 3d and Zn 3d. A shell may have gaps between its marks, so its centre is a mean and needn't be a level. Weight in a distant band can pull a mark far out, and the centre too.", "Densities of states are of both spins, and are converged to about 5%, except beside narrow peaks and in dips. Those at the Fermi level are averaged over about 0.1 eV, so beside a steep edge they take in its tail.", "The rest of the states lies in shells that aren't named, such as most elements' outer s, or in no orbital, as between the atoms. Most metals' empty p shells aren't projected on, so their neighbours' counts and shares take in part of that weight.", "The d shell of Sc is wide enough to take in part of the neighbours' states, so its weight in the filled states and at the Fermi level can be too high."], "values": {"filled_shells": {"Sc 3d": {"electrons_per_atom": 2.1, "centre_eV": -2.07, "lower_mark_eV": -5.5, "upper_mark_eV": -0.3}, "Ni 3d": {"electrons_per_atom": 9.0, "centre_eV": -1.95, "lower_mark_eV": -3.0, "upper_mark_eV": -1.1}, "Zn 3d": {"electrons_per_atom": 10.0, "centre_eV": -7.36, "lower_mark_eV": -7.7, "upper_mark_eV": -6.9}}, "states_at_the_fermi_level_per_eV_per_atom": 0.53, "mean_states_per_eV_per_atom_in_ranges_from_the_fermi_level": {"−1.5 to 0 eV": 0.67, "−0.3 to 0 eV": 0.55, "0 to 0.3 eV": 0.51, "0 to 1.5 eV": 0.49}, "shares_at_the_fermi_level_percent": {"Sc 3d": 41, "Ni 3d": 19, "Zn 3d": 1, "the rest": 39}, "states_at_the_fermi_level_per_eV_per_atom_of_its_element": {"Sc 3d": 0.86, "Ni 3d": 0.41, "Zn 3d": 0.014}}, "structure": {"cell": {"a": 3.914, "b": 8.806, "c": 6.988}, "sites": [["Sc", "4c", 0, 0.0648, 0.25], ["Ni", "4c", 0, 0.7769, 0.25], ["Zn", "8f", 0, 0.3571, 0.0559]], "relaxed_in": "r²SCAN", "starting_structure": "a calculated one from the Open Quantum Materials Database"}, "ground_state": {"method": "r²SCAN", "program": "our DFT code", "energy_above_hull_meV_per_atom": 10, "magnetic_order": "none"}, "notes_on_the_results": {"notes": ["Within 1.5 eV of the Fermi level the density of states, per eV and atom and averaged over about 0.1 eV, is highest (1.58) at the lower end of that range. Within 1.5 eV of the Fermi level it is lowest (0.23) at +1.35 eV."]}, "run_times": {"this_property": ["Our DFT code, r²SCAN single point with density of states (8 atoms, 500 k-points, 3,240-point k-mesh for the density of states): 24 s on 16 vCPUs (AMD EPYC)."]}}